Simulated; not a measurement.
{"formula": "KNiIO6", "space_group": "P312", "property": "orbital make-up of the electronic states", "method": {"name": "r²SCAN, with Löwdin's projections of the states", "program": "our DFT code", "known_error": "In our tests on 61 crystals, our DFT code and VASP agreed within 0.05 eV on a centre and 1 point on a share nine times in ten, but another choice of orbitals often changes a share by 10 to 60% of itself, and typically moves a centre by 0.1 eV, or by 0.3 for an early metal's d and 0.7 for a metal's p."}, "notes": ["Our DFT code projects the states on free atoms' orbitals, made orthogonal by Löwdin's method, and our own script averages over energy, so counts and shares are approximate.", "A shell's centre is the mean energy of the middle 80% of its filled states, over all its element's atoms, and its marks are the means around their 10% and 90% points. Its count includes its share of the bonds, so a formally empty shell has one too.", "What a shell has below the lowest energy that is counted, as in the 2s bands of N, O and F, is left out, so its count can be short.", "Energies are from the valence-band top, and states are counted down to −12 eV, or −17 for K 3p. A shell may have gaps between its marks, so its centre is a mean and needn't be a level. Weight in a distant band can pull a mark far out, and the centre too.", "The shares of the highest filled and the lowest empty state are means over any states that are degenerate with them. Those within 0.3 eV can differ, since a flatter band nearby can outweigh that state.", "The rest of the states lies in shells that aren't named, such as most elements' outer s, or in no orbital, as between the atoms. Most metals' empty p shells aren't projected on, so their neighbours' counts and shares take in part of that weight.", "These states are calculated without spin–orbit coupling, which would split I 5p.", "The remaining notes are on the crystal's structure and ground state.", "The gap in r²SCAN is typically 20 to 30% too narrow, by our tests."], "values": {"filled_shells": {"K 3p": {"electrons_per_atom": 6.0, "centre_eV": -10.57, "lower_mark_eV": -10.8, "upper_mark_eV": -10.3}, "Ni 3d": {"electrons_per_atom": 8.0, "centre_eV": -2.64, "lower_mark_eV": -4.9, "upper_mark_eV": -0.4}, "I 5p": {"electrons_per_atom": 1.4, "centre_eV": -6.07, "lower_mark_eV": -6.5, "upper_mark_eV": -3.3}, "O 2p": {"electrons_per_atom": 4.9, "centre_eV": -2.52, "lower_mark_eV": -5.9, "upper_mark_eV": -0.5}}, "shares_within_0.3_eV_of_the_valence_band_top_percent": {"O 2p": 70, "Ni 3d": 28, "I 5p": 1, "the rest": 1}, "shares_within_0.3_eV_of_the_conduction_band_bottom_percent": {"O 2p": 47, "Ni 3d": 46, "I 5p": 2, "the rest": 5}, "shares_of_the_highest_filled_state_percent": {"O 2p": 67, "Ni 3d": 31, "the rest": 1}, "shares_of_the_lowest_empty_state_percent": {"O 2p": 46, "Ni 3d": 46, "I 5p": 3, "the rest": 5}}, "structure": {"cell": {"a": 4.954, "c": 6.076}, "sites": [["K", "1a", 0, 0, 0], ["Ni", "1d", "1/3", "2/3", 0.5], ["I", "1f", "2/3", "1/3", 0.5], ["O", "6l", 0.0028, 0.3769, 0.6733]], "relaxed_in": "r²SCAN", "starting_structure": "a calculated one from the Materials Project"}, "ground_state": {"method": "r²SCAN", "program": "our DFT code", "energy_above_hull_meV_per_atom": 0, "magnetic_order": "none"}, "notes_on_the_results": {"notes": ["The highest energy at which K 3p holds most of the states is −10.24 eV, with no empty range between that and the next filled states."]}, "run_times": {"this_property": ["Our DFT code, r²SCAN single point with density of states (9 atoms, 144 k-points, 1,521-point k-mesh for the density of states): 11 s on 16 vCPUs (AMD EPYC)."]}}